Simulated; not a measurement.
{"formula": "Gd2TeS2", "space_group": "P-3m1", "property": "magnetocrystalline anisotropy and orbital moments", "method": {"name": "r²SCAN with spin–orbit coupling, in the projected form, by second variation, and then self-consistently", "program": "dft", "known_error": "On insulators of Gd and Eu in our tests, the results that passed our checks missed the measured anisotropy by up to 0.4 meV for each such atom. r²SCAN has no unique form for spins that can tilt. On 60 random magnets with small cells, in the DFT code but with older PAW data and coarser k-meshes, the spin–orbit part in its multicollinear form, which we trust less, differed from the projected form's by a median of 21%, and had the other sign for 6."}, "notes": ["A half-filled f shell has next to no orbital moment, so its own anisotropy is small. In our tests on gadolinium and on compounds of it and of europium, the results that passed our checks missed the measured anisotropy by up to 0.4 meV for each such atom in insulators, in r²SCAN, and by up to 1.8 in metals, in PBEsol.", "The anisotropy is for 0 K, and includes the dipolar energy. We haven't tested the orbital moments against measurements.", "The remaining notes are on the crystal's structure and ground state.", "The gap in r²SCAN+rVV10 is typically 20 to 30% too narrow, by our tests.", "With spin–orbit coupling a gap in r²SCAN+rVV10 is usually too narrow, so it needn't be nearer the real one than the gap without.", "r²SCAN+rVV10 can choose the wrong magnetic order, or give one to a crystal that really has none."], "structure": {"cell": {"a": 4.51, "c": 7.633}, "sites": [["Gd", "2d", "1/3", "2/3", 0.2673], ["Te", "1a", 0, 0, 0], ["S", "2d", "1/3", "2/3", 0.6347]], "relaxed_in": "r²SCAN+rVV10", "starting_structure": "a calculated one from the Open Quantum Materials Database"}, "values": {"anisotropy_constant_MJ_per_m3": 0.077, "anisotropy_energy_meV_per_magnetic_atom": 0.032, "easy_axis": "a", "hard_axis": "[0.50 1 0.03]", "direction_is_clear_of_the_known_error": false, "orbital_moments_μB": {"spins along a": {"Gd": 0.018}, "spins along [−0.06 −0.12 1]": {"Gd": 0.019}}}, "ground_state": {"method": "r²SCAN+rVV10", "program": "dft", "energy_above_hull_meV_per_atom": 2, "magnetic_order": "antiferromagnetic"}, "notes_on_the_results": {"notes": ["In the calculated order, spins are opposed in 1/3 of the Gd–Gd pairs at 4.40 Å and in 2/3 at 4.51 Å. The real crystal's pattern can be another.", "Spin–orbit coupling is added to the collinear state by second variation, and then self-consistently. In r²SCAN the spin moments within atomic spheres are Gd ±6.97 μB. Without spin–orbit coupling, and on a rough k-mesh, the gap is about 1.9 eV. With the coupling, the narrowest in the self-consistent runs is 1.75 eV.", "The easiest direction comes out as a. Spins along [−0.06 −0.12 1] cost 0.0322 meV per magnetic atom more, and along [0.50 1 0.03], the hardest, 0.1980. The barrier between the first two is K = 0.077 MJ/m³, to within about 0.018 from the k-points and their smearing. K is less than semilocal functionals can miss by for half-filled f shells, so which direction is easier isn't settled. The order has less symmetry than the crystal, and this is for the domain whose spins are reversed by the shortest step along [110] and kept by that along a.", "In meV per magnetic atom, the energy along [−0.06 −0.12 1] less that along a is made of +0.0124 from spin–orbit coupling in second variation, +0.0013 from making it self-consistent and +0.0185 from the dipolar fields between the atoms (without a sample's shape). Half the change in each element's spin–orbit energy is Gd +0.0158, Te −0.0165, S +0.0012. That splits what two elements cause together equally between them, and would add up to the first part if second order were exact. Here the shares add up to +0.0005, which is far from it, so they are at best a rough guide to which element causes the anisotropy.", "Orbital moments are means over a site's atoms, projected on orthogonalised (Löwdin) atomic orbitals, in second variation, and positive where parallel to the atom's spin.", "The dipolar part is summed over the spin density of the run without spin–orbit coupling. It leaves out each atom's field on itself, taking an atom to be all the points that lie nearest to it. With touching spheres as the atoms, it would be +0.0177 meV per magnetic atom, in place of +0.0185.", "In its projected form, r²SCAN sees the spin density only along the direction that is being tested, so a tilt of the spins away from that direction has no exchange field.", "The finest k-mesh has 360 points, with a smearing of 0.05 eV. The directions are compared by their free energies at that smearing. The PAW data and the cutoff, of 429 eV, are the defaults of the DFT code."]}, "run_times": {"this_property": ["r²SCAN single point (10 atoms, 45 k-points, spin-polarised): 8 s on 16 vCPUs (Intel Xeon).", "NumPy and SciPy, dipolar sum over the spin density: 4 s on 16 vCPUs (Intel Xeon).", "r²SCAN single point with force-theorem magnetic anisotropy, continued from the converged state (10 atoms, 45 k-points, 360-point k-mesh for the non-self-consistent bands, spin-polarised): 84 s on 16 vCPUs (Intel Xeon).", "r²SCAN+SOC single point, 4 runs (10 atoms, 360 k-points, non-collinear): 2.2 to 2.6 min each on 16 vCPUs (Intel Xeon), summing to 9.5 min.", "Together these used 3.0 vCPU-hours."]}}